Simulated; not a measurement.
{"formula": "BaTiO3", "space_group": "R3m", "property": "point defect", "of": {"defect": "Fe on Ba's site"}, "method": {"name": "r²SCAN supercell at one k-point, searched from several starting structures in PBEsol, corrected for its size, and set against HSE06's band edges, with the energies of the states that are stable or nearly so from a larger supercell of 130 atoms", "program": "VASP 6.6.1, with our DFT code for the band edges and the permittivity, and pydefect 0.10.1 for the correction", "known_error": "Twenty-nine levels of Ti to Cu, nearly all in tetrahedral semiconductors, were 0.2 eV from measured ones on average, but both in gaps of over 3.5 eV were 0.8 too high; formation energies were 0.5 eV off for Schottky and Frenkel pairs, nearly all in halides, and a like calculation of neutral oxygen vacancies was 0.8 eV off; those tests had no larger supercell. This method failed a later check on 3d metals on a host atom's site, though it would have passed without the cases in Ge. It missed 8 of 35 measured levels, and we allowed at most a fifth. With each missed one put at a band edge, it was off by 19% of the gap on average, and a guess of mid-gap by 23%. That leaves out 10 more, which it hadn't been run for. Of the 19 in hosts other than Ge it missed 1, and was off by 10%, against that guess's 24%."}, "notes": ["Charges from +2 to −2 were calculated, in a supercell of 60 atoms whose images lie 9.8 Å apart. There, at one mean-value k-point, away from Γ, VASP relaxed 46 defect structures with PBEsol, and then, with r²SCAN, the best at each charge that the defect held. A relaxation stops, often at its first step in the second functional, once it is predicted to gain under 4 meV more in the first or 8 meV in the second, and that gain is counted. One that runs out of steps may have up to 50 meV left. The size correction (after Kumagai and Oba) uses a static permittivity of 24 to 46 by axis.", "The remaining notes are on the crystal's structure and ground state.", "The gap in r²SCAN is typically 20 to 30% too narrow, by our tests."], "caution": "Some of these results are doubtful; see the notes after them.", "structure": {"cell": {"a": 5.68, "c": 6.994}, "sites": [["Ba", "3a", 0, 0, 0], ["Ti", "3a", 0, 0, 0.4865], ["O", "9b", 0.1635, 0.8365, 0.3496]], "relaxed_in": "r²SCAN", "starting_structure": "a measured one from the Crystallography Open Database"}, "values": {"host_band_gap_eV": 3.96, "stable_charges": [2, 1, 0], "further_charges_may_be_stable": true, "transition_levels": [{"charges": "+2/+1", "above_valence_band_eV": 1.35, "below_conduction_band_eV": 2.61}, {"charges": "+1/0", "above_valence_band_eV": 2.42, "below_conduction_band_eV": 1.54}], "formation_energy_with_fermi_level_at_valence_band_top_eV": {"+2": -2.14, "+1": -0.79, "0": 1.63, "-1": 5.96}, "formation_energy_with_fermi_level_in_mid_gap_eV": 1.19, "growth_for_these_energies": {"favours_the_defect": "most", "chemical_potentials_from_elements_at_0_K_eV": {"Fe": 0.0, "Ba": -4.05}, "in_equilibrium_with": ["elemental Fe", "solid Fe₃O₄ from the Materials Project", "solid Ba₄Ti₁₃O₃₀ from the Materials Project"]}, "unpaired_electrons": {"+2": 4, "+1": null, "0": 4}, "capture_of_a_carrier": {"charge_before": 0, "captures": "hole", "zero_phonon_line_eV": 2.42, "relaxation_energy_eV": 1.67, "mean_phonon_energy_meV": 38, "huang_rhys_factor": 43.7, "classical_barrier_to_nonradiative_capture_eV": 0.08, "emission_peak_if_radiative_eV": null, "emission_width_at_300_K_eV": null}}, "ground_state": {"method": "r²SCAN", "program": "our DFT code", "energy_above_hull_meV_per_atom": 0, "magnetic_order": "none"}, "notes_on_the_results": {"notes": ["Aligned by the mean electrostatic potential, HSE06's valence-band top lies 0.71 eV below r²SCAN's, and its conduction-band bottom 0.42 eV above r²SCAN's, whose gap is 2.82 eV with the supercell's settings. Unless it is said below, a deep level stays put while those edges move, so its depth changes by that edge's shift.", "With r²SCAN, VASP also relaxed the states that are stable or nearly so in a larger supercell, of 130 atoms whose images lie 12.7 Å apart, and corrected them likewise. That changed their energies by −0.03 eV at +2, 0.00 eV at +1 and +0.03 eV at 0. The results include those changes, while the structures, the relaxation that follows a capture and any other state's energy are the first cell's. Counting from the valence-band top, the first cell alone gave (+2/+1) at 1.33 eV; (+1/0) at 2.39 eV.", "No negative state was found to be stable in the gap (though the crossing (0/−1) lies only 0.36 eV inside the conduction band).", "At a charge of 0, with four unpaired electrons and 92% of the atoms' spin on one Fe, it has 4 O at 2.05 Å, where Ba had 12 O at 2.78 to 2.93 Å (of which 8 O are now 3.13 to 3.82 Å away), and lies 1.1 Å off the site. At a charge of +1, with three unpaired electrons and 93% of the atoms' spin on one Fe, it has 4 O at 1.87 Å, where Ba had 12 O at 2.78 to 2.93 Å (of which 8 O are now 3.28 to 4.05 Å away), and lies 1.4 Å off the site. At a charge of +2, with four unpaired electrons and 84% of the atoms' spin on one Fe, it has 4 O at 1.83 Å, where Ba had 12 O at 2.78 to 2.93 Å (of which 8 O are now 3.22 to 3.98 Å away), and lies 1.3 Å off the site.", "At a charge of 0 the defect can capture a hole from the valence-band top, which frees 2.42 eV. The atoms then move, by 3.0 amu^½ Å in mass-weighted distance, and give 1.67 eV to phonons, so the emission peaks at 0.75 eV. Of that relaxation, 0.33 eV is the correction for the cell's size, mostly for the ions' polarisation beyond it. The motion and its forces are only those within the cell. By the forces that set off that motion, the phonons' mean energy is 38 meV, and so the Huang–Rhys factor is 44. That makes the band 0.60 eV wide at half its height in the cold, and 0.75 eV at 300 K. The two states' parabolas cross 0.08 eV up, which is the classical barrier to capture without light. Any error in HSE06's gap passes into these energies. Stiff modes rule the phonons' mean energy, so the Huang–Rhys factor is a lower bound. This isn't the light of a transition within Fe's own d or f shells, which wasn't calculated. By these energies so much of what the capture frees goes to phonons that it would hardly give light, so its peak and width are only for information. The hole is taken from its band's edge, though by this method it first traps itself in this crystal, by 0.29 eV, which would lower the zero-phonon line by as much. In our tests in GaN, this method's emission peaks were 0.15 to 0.9 eV too low.", "Where Fe has a partly filled d or f shell, its levels are less sure, since r²SCAN misplaces such a shell. The spin isn't settled, since in the first supercell, with five unpaired electrons the charge of +1 lies only about 0.15 eV higher than with three. At a charge of −1 a state with five unpaired electrons lay lowest in PBEsol, but had some of its charge in a band. So the one that was kept, with one unpaired electron, may be an excited state, and that charge more stable than it seems.", "With the Fermi level at the valence-band top, the formation energy is 10.56 eV at a charge of −2. By these runs that charge is never stable, and in a larger cell the defect may not keep it.", "O₂ is taken as no richer than at 1000 K and 1 bar, and all else is at 0 K. With the Fermi level less than 1.07 eV above the valence-band top its energy is below zero, so it would form until it had pushed the Fermi level back.", "At a charge of −1, where it isn't stable, the last carriers may be the band's own, which only so small a cell holds near the defect. An electron that might trap itself beside it wasn't sought. Only the nearest neighbours are listed, so longer bonds may be left out. In such a compound of Ti, HSE06's gap may be too wide as well as too narrow, and the levels' depths err with it. The edges' error also passes into the formation energies of charged states, and of those with a shallow or localised carrier.", "The functionals r²SCAN and HSE06 agree that this defect can turn positive (a donor level), but not on whether it can also turn negative (an acceptor level): in r²SCAN it is stable at a charge of +2, +1 and 0; in HSE06 at +2, +1, 0 and −1. A level counts here however deep it is, and needn't dope the crystal. Further charges may be stable in r²SCAN. The defect has no settled list of charges in DD-RSH-CAM. Of the levels that can be compared, (+1/0) differs most: r²SCAN and HSE06 put it 61% and 48% of the way up their gaps, and differ by 13% of the gap. Levels that aren't settled in DD-RSH-CAM are left out of this comparison, and the functionals may differ more on those. These results aren't independent: each hybrid starts from r²SCAN's structures and spins and tries no other charge, and r²SCAN takes HSE06's band edges."]}, "run_times": {"this_property": ["Our DFT code, r²SCAN single point, 2 runs (5 atoms): 6 s (128 k-points) and 8 s (9×9×9 k-mesh) on 4 vCPUs (AMD EPYC).", "Our DFT code, HSE06 single point with band energies (5 atoms, 128 k-points, bands at 2 k-points): 14 s on 16 vCPUs (AMD EPYC).", "Our DFT code, r²SCAN single point with band energies (5 atoms, 250 k-points, bands at 4 k-points): 6 s on 4 vCPUs (AMD EPYC).", "Our DFT code, r²SCAN DFPT Γ-point phonons, permittivity and Born charges with their ground state (5 atoms, 128 k-points, further k-points of its own for the field's response): 19 s on 4 vCPUs (AMD EPYC).", "pydefect, finite-size charge corrections, 51 runs: 1 to 4 s each on 4 vCPUs (AMD EPYC), summing to 2.0 min.", "Its runs, timed or not, include those on the perfect crystal, and any on an element, but not those behind its hull of competing phases."]}}